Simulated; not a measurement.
{"formula": "NaAl11O17", "space_group": "P6_3/mmc", "property": "the elastic constants, and the bulk, shear and Young's moduli", "method": {"name": "small strains, starting from the crystal as relaxed in vdW-DF-cx", "program": "VASP 6.6.1", "run_in": "vdW-DF-cx", "as_run": ["VASP strained the relaxed crystal, in vdW-DF-cx."], "in_general": "The cell is strained slightly along each independent direction, its atoms are relaxed, and the elastic constants are read from the stresses, in the ground state's own method and magnetic order. The moduli are Hill's means for a dense polycrystal at 0 K. They say how a perfect crystal gives at first, and nothing of when it yields or breaks. Our DFT code, VASP or ABINIT gives the forces and stresses, and our own scripts fit the constants to them. Outside our DFT code they also relax the atoms, and they correct VASP's stress for its cutoff.", "caveats": ["Real β-alumina has extra Na and O, disordered in its conducting planes. This is the ideal NaAl₁₁O₁₇."]}, "notes": ["VASP strained the relaxed crystal, in vdW-DF-cx."], "structure": {"cell": {"a": 5.625, "c": 22.684}, "sites": [["Na", "2c", "1/3", "2/3", 0.25], ["Al", "2a", 0, 0, 0], ["Al", "4f", "1/3", "2/3", 0.525], ["Al", "4f", "1/3", "2/3", 0.6753], ["Al", "12k", 0.1673, 0.3346, 0.1067], ["O", "2d", "1/3", "2/3", 0.75], ["O", "4e", 0, 0, 0.1419], ["O", "4f", "1/3", "2/3", 0.0553], ["O", "12k", 0.1569, 0.3138, 0.5499], ["O", "12k", 0.4966, 0.9932, 0.1459]], "relaxed_in": "vdW-DF-cx", "starting_structure": "a calculated one from the Materials Project"}, "values": {"bulk_modulus_in_GPa": 156, "shear_modulus_in_GPa": 70, "Young's_modulus_in_GPa": 183}, "notes_on_the_results": {"notes": ["Elastic constants in GPa (atoms relaxed under strains of about 1%, x along a and y in the plane of a and b): C₁₁ = 324, C₁₂ = 126, C₁₃ = 67.2, C₃₃ = 258, C₄₄ = 38.8.", "A polycrystal, by Hill's mean: bulk modulus 156 GPa, shear modulus 70.2 GPa, Young's modulus 183 GPa, Poisson's ratio 0.30."]}, "run_times": {"this_calculation": ["The learned potential PET-OMat, finite-difference Hessian to precondition DFT's relaxation, 5 runs (58 atoms): 9 to 33 s each on 4 vCPUs (AMD EPYC), summing to 1.8 min.", "VASP, vdW-DF-cx relaxation in a fixed cell for the elastic constants, 5 runs (58 atoms, 50 k-points): from 4.4 min (1 step) to 38 min (9 steps) on 32 vCPUs, summing to 90 min.", "Together these used 48 vCPU-hours."]}}